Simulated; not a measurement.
{"formula": "CuMg4O5", "space_group": "I4/mmm", "property": "surface energy and work function", "of": {"face": "(0 0 1)", "terminations": ["MgO, with CuO at 2.07 Å beneath it as cut", "MgO, with MgO at 2.10 Å, MgO at 4.20 Å and CuO at 6.27 Å beneath it as cut"]}, "method": {"name": "r²SCAN on a slab", "program": "dft", "known_error": "In our r²SCAN tests on four faces of Fe and Ni, work functions were 0.25 to 1.0 eV too low, and Fe's mean surface energy matched measurement; other magnets' are untested."}, "notes": ["The slab was started in the crystal's magnetic order, and no other was tried at the face.", "The surface stress is rough: in our test on one face of a metal, it went from 0.8 to 1.9 N/m with the mesh and the thickness.", "The moments are sizes, for each element's outermost atoms, however deep those lie. Each is within a sphere whose radius is about 0.4 of its atom's shortest bond, so a change in that bond at the face changes the value by that alone.", "The cut breaks 22.5 Mg–O (2.09 to 2.12 Å) bonds per nm², for the two new faces together.", "The slab's two sides differ, so its energy and stress are their means, and any pair of numbers is in the order of the terminations.", "The slab is bare and stoichiometric. A learned potential (PET-OMat) chose its cut and starting positions, from which r²SCAN relaxed it, with its middle held. A reconstruction may have been missed, and no other thickness was tried.", "The remaining notes are on the crystal's structure and ground state.", "Without a U, r²SCAN can turn an insulating oxide or halide with moments into a metal.", "r²SCAN can give a metal moments that are too large, or that the real one lacks, and can choose the wrong order."], "caution": "The crystal's structure or ground state is in some doubt; see the notes after the results.", "values": {"mean_surface_energy_J_per_m2": 1.05, "work_function_eV": [3.2, 3.18], "mean_tensile_surface_stress_averaged_over_directions_N_per_m": 3.3, "outer_atoms_move_out_from_slab_middle_A": [{"O": 0.02, "Mg": -0.04}, {"Mg": -0.02, "O": 0.02}], "moment_within_spheres_of_topmost_atoms_μB": [{"Cu": 0.64}, {"Cu": 0.64}], "their_moment_within_spheres_in_the_crystal_μB": [{"Cu": 0.65}, {"Cu": 0.65}]}, "structure": {"cell": {"a": 2.984, "c": 20.876}, "sites": [["Cu", "2a", 0, 0, 0], ["Mg", "4e", 0, 0, 0.1999], ["Mg", "4e", 0, 0, 0.4019], ["O", "2b", 0, 0, 0.5], ["O", "4e", 0, 0, 0.0997], ["O", "4e", 0, 0, 0.3004]], "relaxed_in": "r²SCAN", "starting_structure": "a calculated one from the Materials Project", "slab": {"atoms": 10, "thickness_A": 10.4, "surface_cell": {"a": 2.98, "b": 2.98, "gamma": 90.0}}}, "ground_state": {"method": "r²SCAN", "program": "dft", "energy_above_hull_meV_per_atom": 38, "magnetic_order": "ferromagnetic", "kind_of_order_is_decided_in_this_method": false}, "notes_on_the_results": {"notes": ["Another cut of this face gives 1.04 J/m², as the mean of its two sides.", "The remaining notes are on the crystal's structure and ground state.", "Learned potentials relaxed some other structures of this formula and put them higher, and DFT didn't calculate them, so one may still be lower.", "The magnetic order is undecided, since the lowest states are too close to rank with confidence.", "The Cu ions lie on a symmetry axis and, by a rough count from the net moment, may have their d level partly filled, and no run started from a Jahn–Teller distortion that alternates from ion to ion. So r²SCAN could have missed a gap that needs such a distortion, or an order of the orbitals or charges."]}, "run_times": {"this_property": ["The learned potential PET-OMat, first guess at the structure, which DFT may not use (10 atoms): 12 s on 4 vCPUs (AMD EPYC).", "The learned potential PET-OMat, screening and relaxations of candidate slabs, 3 runs (at most 96 atoms): from 41 s (1 face) to 2.9 min (14 faces) on 16 vCPUs (AMD EPYC), summing to 4.8 min.", "r²SCAN relaxation in a fixed cell, 2 runs (10 atoms, 169 k-points, spin-polarised, cell with vacuum, 4 steps): 19 to 44 s each on 4 vCPUs (Intel Xeon).", "r²SCAN single point, 2 runs (10 atoms, 361 k-points, spin-polarised, cell with vacuum): 22 to 39 s each on 4 vCPUs (AMD EPYC).", "r²SCAN single point, 5 runs (spin-polarised): from 58 s (10 atoms, 2,508 k-points) to 3.8 min (80 atoms, 57 k-points, cell with vacuum) on 16 vCPUs (AMD EPYC), summing to 11 min.", "r²SCAN single point, 2 runs (10 atoms, spin-polarised): 3.0 min (2,527 k-points) and 3.7 min (2,418 k-points) on 4 vCPUs.", "r²SCAN relaxation in a fixed cell, 4 runs (spin-polarised, cell with vacuum): from 12 s (10 atoms, 169 k-points, 4 steps) to 2.9 min (80 atoms, 26 k-points, 7 steps) on 16 vCPUs (AMD EPYC), summing to 7.0 min.", "Together these used 6.8 vCPU-hours.", "These runs were for 5 cuts of its faces together."]}}